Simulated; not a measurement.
{"formula": "TlAgPbF6", "space_group": "P4_2nm", "property": "relaxed structure and formation energy", "method": {"name": "r²SCAN", "program": "dft", "known_error": "On oxides and halides in our tests, it missed measured formation enthalpies by 0.07 eV per atom and volumes by 1% on average. Its competing phases and elements may have used any of our builds. Put on one zero, their energies agreed within 0.13 meV per atom in nine of ten, but about one magnetic run in fifty ended in another state."}, "notes": ["A learned potential took the relaxation's first steps, and DFT finished it. No distortion of lower symmetry was looked for, except any that an order of spins or orbitals brings, so the crystal may be unstable against one.", "The values with spin–orbit coupling rest on a further run, with no atom moved. All the others leave it out. In our tests on four compounds of Pb, formation energies lay 0.12 eV per atom below measured enthalpies on average without the coupling, and 0.03 below with it.", "The hull is built from a list of measured and predicted phases of these elements, in the same method. Most of those were relaxed by a learned potential and then loosely by DFT, which in a few left the potential's cell as it was.", "In our tests the cohesive energies of 22 transition metals missed by 0.4 eV per atom on average, and a compound carries its elements' errors in proportion.", "Without spin–orbit coupling, which lowers free atoms of Tl, Pb, Bi and Po, the cohesive energy is too high.", "A label such as F1 counts that element's sites, in the structure's order.", "The formation energy is relative to hcp Tl, fcc Ag, fcc Pb and F₂ molecules.", "Our list of phases has no other structure of this formula, so none was compared.", "r²SCAN puts Cu's and Ag's filled d levels too high, so such a compound's gap is typically 1 to 2 eV too narrow, and can close."], "structure": {"cell": {"a": 5.361, "c": 11.172}, "sites": [["Tl", "2a", 0, 0, 0], ["Ag", "2a", 0, 0, 0.3347], ["Pb", "2a", 0, 0, 0.6664], ["F", "4c", 0.1842, 0.1842, 0.1503], ["F", "4c", 0.1878, 0.1878, 0.8518], ["F", "4c", 0.2113, 0.2113, 0.505]], "relaxed_in": "r²SCAN", "before_relaxation": {"source": "a calculated one from the Alexandria database", "space_group": "P4_2nm", "cell": {"a": 5.458, "c": 11.275}, "sites": [["Tl", "2a", 0, 0, 0], ["Ag", "2a", 0, 0, 0.3351], ["Pb", "2a", 0, 0, 0.6657], ["F", "4c", 0.186, 0.186, 0.1504], ["F", "4c", 0.187, 0.187, 0.8495], ["F", "4c", 0.2123, 0.2123, 0.5053]]}}, "values": {"formation_energy_eV_per_atom": -1.982, "energy_above_hull_meV_per_atom": 57, "cohesive_energy_eV_per_atom": 3.43, "band_gap_eV": 2.11, "gap_is_direct": false, "least_direct_gap_eV": 2.15, "density_g_per_cm3": 6.55, "volume_Å3_per_atom": 17.84, "magnetic_order": "none", "formation_energy_with_spin_orbit_eV_per_atom": -1.923, "band_gap_with_spin_orbit_eV": 2.02, "least_direct_gap_with_spin_orbit_eV": 2.02, "dimensions_of_bonding": 3, "is_polar": true, "nearest_neighbours_Å": {"Tl–F": 2.18, "Ag–F": 2.37, "Pb–F": 2.4}, "neighbours": {"Tl": "6 F (4 at 2.18 and 2 at 2.19 Å) [TlF₆ octahedron, angles 80 to 100°]", "Ag": "6 F (2 at 2.37 and 4 at 2.49 Å) [AgF₆ octahedron, angles 68 to 106°]", "Pb": "6 F (2 at 2.40, 2 at 2.41 and 2 at 2.51 Å) [PbF₆ octahedron, angles 69 to 104°]", "F1": "1 Tl at 2.18 Å, 1 Pb at 2.40 Å and 1 Ag at 2.49 Å", "F2": "1 Tl at 2.18 Å, 1 Ag at 2.37 Å and 1 Pb at 2.51 Å", "F3": "1 Tl at 2.19 Å, 1 Pb at 2.41 Å and 1 Ag at 2.49 Å"}, "shortest_distances_of_other_pairs_Å": {"Ag–Pb": 3.71, "Tl–Pb": 3.73, "Tl–Ag": 3.74}, "lowest_mixture_of_other_formulas": [{"formula": "TlPb2F7", "space_group": "P2_1/c", "share_of_atoms": 0.556, "formation_energy_eV_per_atom": -2.376, "structure_is_by_analogy": true}, {"formula": "TlAg2F5", "space_group": "Pnma", "share_of_atoms": 0.444, "formation_energy_eV_per_atom": -1.617, "structure_is_from": "Alexandria"}], "energy_above_that_mixture_meV_per_atom": 57}, "notes_on_the_results": {"notes": ["Through its 6 F, Tl shares edges with 1 Ag and 1 Pb, and corners with 4 Ag and 4 Pb. Through its 6 F, Ag shares edges with 1 Tl and 1 Pb, and corners with 4 Tl and 4 Pb. Through its 6 F, Pb shares edges with 1 Tl and 1 Ag, and corners with 4 Tl and 4 Ag.", "The relaxed crystal is itself among the listed phases, one from Alexandria.", "No moments survive from a start with parallel spins.", "The band gap is indirect, from a point near k = (0.25, 0.25, 0.5) to Γ. The least direct gap lies at a point near k = (0.22, 0.22, 0.48). Here k is in the reciprocal axes of the conventional cell."]}, "run_times": {"relaxation_and_ground_state": ["The learned potential PET-MAD, first guess at the structure, which DFT may not use (18 atoms): 14 s on 4 vCPUs (AMD EPYC).", "r²SCAN single point, 2 runs (18 atoms): 9 s (18 k-points) and 15 s (32 k-points, spin-polarised) on 4 vCPUs.", "r²SCAN relaxation (18 atoms, 32 k-points, 7 steps): 24 s on 4 vCPUs (AMD EPYC).", "r²SCAN relaxation (18 atoms, 128 k-points, 2 steps): 13 s on 16 vCPUs (AMD EPYC).", "r²SCAN single point with band energies (18 atoms, 32 k-points, bands at 44 k-points): 15 s on 16 vCPUs (Intel Xeon).", "r²SCAN single point with band energies, 2 runs (18 atoms, 32 k-points): 19 s (bands at 10 k-points) and 28 s (bands at 14 k-points) on 4 vCPUs (Intel Xeon).", "r²SCAN+SOC single point with band energies (18 atoms, 18 k-points, bands at 12 k-points): 26 s on 16 vCPUs (Intel Xeon).", "Together these used 22 vCPU-minutes."]}}